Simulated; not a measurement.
{"formula": "AgPbAsS3", "space_group": "P2_1/c", "property": "electric field gradients and quadrupole couplings", "method": {"name": "r²SCAN", "program": "dft", "known_error": "In our tests on 74 crystals, 83 quadrupole couplings of various elements lay typically 10% from the measured ones, and within 25% four times in five, though small ones can be far off."}, "notes": ["The gradients are for atoms at rest. Vzz is the tensor's principal value of largest size. A coupling is the size of eQVzz/h, for the isotope's tabulated quadrupole moment Q (Stone, IAEA, INDC(NDS)-0833, 2021). A site's number counts its element's sites in the structure's order.", "Spin–orbit coupling is left out, which can move the gradients at and beside Pb. In our tests it moved some heavy elements' by next to nothing, and Bi's in Bi₂Se₃ by over half.", "We haven't compared a gradient at Pb with measurement, so the known error doesn't cover it.", "The remaining notes are on the crystal's structure and ground state.", "r²SCAN puts Cu's and Ag's filled d levels too high, so such a compound's gap is typically 0.6 to 1.1 eV too narrow, and can close.", "With spin–orbit coupling a gap in r²SCAN is usually too narrow, so it needn't be nearer the real one than the gap without."], "caution": "Some of these results are doubtful; see the notes after them.", "structure": {"cell": {"a": 6.045, "b": 12.667, "c": 7.417, "beta": 90.12}, "sites": [["Ag", "4e", 0.1931, 0.2367, 0.3909], ["Pb", "4e", 0.2581, 0.5877, 0.3393], ["As", "4e", 0.2729, 0.5937, 0.8488], ["S", "4e", 0.0958, 0.1277, 0.6556], ["S", "4e", 0.2794, 0.0497, 0.1636], ["S", "4e", 0.381, 0.7159, 0.6434]], "relaxed_in": "r²SCAN", "starting_structure": "a measured one from the Crystallography Open Database"}, "values": {"sites": {"Ag": {"Vzz_1e21_V_per_m2": -11.0, "asymmetry": 0.59}, "Pb": {"Vzz_1e21_V_per_m2": -9.08, "asymmetry": 0.88}, "As": {"Vzz_1e21_V_per_m2": -18.4, "asymmetry": 0.16, "Vzz_axis": "at 58° to its shortest bond (to S)", "isotope": "75As", "quadrupole_coupling_size_MHz": 139, "highest_NQR_line_MHz": 69.6}, "S1": {"Vzz_1e21_V_per_m2": 14.1, "asymmetry": 0.22, "isotope": "33S", "quadrupole_coupling_size_MHz": 23.7, "highest_NQR_line_MHz": 12.0}, "S2": {"Vzz_1e21_V_per_m2": 12.4, "asymmetry": 0.34, "isotope": "33S", "quadrupole_coupling_size_MHz": 20.7, "highest_NQR_line_MHz": 10.6}, "S3": {"Vzz_1e21_V_per_m2": 13.7, "asymmetry": 0.38, "isotope": "33S", "quadrupole_coupling_size_MHz": 22.9, "highest_NQR_line_MHz": 11.7}}}, "ground_state": {"method": "r²SCAN", "program": "dft", "energy_above_hull_meV_per_atom": 0, "magnetic_order": "none"}, "notes_on_the_results": {"notes": ["By Löwdin's projections, As's p orbital along the axis of Vzz holds 1.15 electrons, and the two across it 0.82 each on average. These counts move charge from anions to cations, so they compare only between sites with like neighbours, and to about 0.03 electron. In our tests such counts followed large changes of a gradient, but not always those of about 10%.", "Where the asymmetry is near 1, Vzz's sign and axis say little.", "The remaining notes are on the crystal's structure and ground state.", "The ground state's band edges weren't searched for again with spin–orbit coupling, so its gap with that may be too wide."]}, "run_times": {"this_property": ["r²SCAN single point with electric field gradients (24 atoms, 72 k-points): 14 s on 16 vCPUs (AMD EPYC).", "r²SCAN single point (24 atoms, 72 k-points): 33 s on 16 vCPUs (AMD EPYC).", "Together these used 13 vCPU-minutes."]}}